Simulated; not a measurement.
{"formula": "KFeRhS3", "space_group": "P2_1/m", "property": "magnetic ground state among collinear orders", "method": {"name": "r²SCAN", "program": "dft", "known_error": "On insulators without a U in our tests, it told rightly whether a magnet has a net moment or is an antiferromagnet in 124 of 135, missed measured ordered moments by 0.4 μB on average, and gave an order to 9 of 22 that really have none. Its competing phases and elements may have used any of our builds. Put on one zero, their energies agreed within 0.13 meV per atom in nine of ten, but about one magnetic run in fifty ended in another state."}, "notes": ["The moments are spins alone, and a site's is that within a sphere whose radius is about 0.4 of its atom's shortest bond.", "A label such as S1 counts that element's sites, in the structure's order.", "r²SCAN's large moments can open a gap in a chalcogenide or pnictide of Fe, Co or Ni that is really a metal, as FeSe is, though a real gap may also be over twice as wide."], "caution": "Some of these results are doubtful; see the notes after them.", "values": {"magnetic_order": "antiferromagnetic", "kind_of_order_is_decided_in_this_method": true, "net_moment_μB_per_formula_unit": 0.0, "site_moments_μB": {"Fe": [3.07, -3.07], "S1": [0.09, -0.09], "S3": [0.04, -0.04]}, "list_of_orders": [{"order": "spins opposed in 1/4 of the Fe–Fe pairs at 2.59 Å, 3/4 at 7.71 Å and 3/4 at 7.97 Å", "energy_meV_per_magnetic_atom": -44}, {"order": "the ground state's order (spins opposed in half of the Fe–Fe pairs at 2.59 Å, half at 7.71 Å and half at 7.97 Å)", "energy_meV_per_magnetic_atom": -24}, {"order": "spins opposed in none of the Fe–Fe pairs at 2.59 Å, all at 7.71 Å and all at 7.97 Å", "energy_meV_per_magnetic_atom": -0.5}, {"order": "parallel spins", "energy_meV_per_magnetic_atom": 0}, {"order": "spins opposed in all of the Fe–Fe pairs at 2.59 Å, all at 7.71 Å and all at 7.97 Å", "energy_meV_per_magnetic_atom": 178}]}, "structure": {"cell": {"a": 8.055, "b": 3.668, "c": 9.109, "beta": 112.89}, "sites": [["K", "2e", 0.2241, 0.25, 0.2419], ["Fe", "2e", 0.0917, 0.25, 0.5999], ["Rh", "2e", 0.67, 0.25, 0.1509], ["S", "2e", 0.132, 0.25, 0.8593], ["S", "2e", 0.5293, 0.25, 0.8704], ["S", "2e", 0.7722, 0.25, 0.4491]], "relaxed_in": "r²SCAN", "starting_structure": "a calculated one from the Alexandria database"}, "ground_state": {"method": "r²SCAN", "program": "dft", "energy_above_hull_meV_per_atom": 35}, "notes_on_the_results": {"notes": ["By their coarse meshes of k-points, the list's energies can be several meV off.", "Spins are opposed in half of the Fe–Fe pairs at 2.60 Å and in all at 3.67 Å. The spins form alternating (012) layers, 2.8 Å apart.", "This is the lowest state found from 11 collinear starts. The list's distances and energies, per Fe, are from rougher runs with fewer k-points, on the structure relaxed from parallel spins. With the two compared states relaxed and with the full k-points, this state lies 108 meV per Fe below parallel spins. The order that is lowest in the list ends 18.8 meV per Fe above this one. The list leaves out further states, from +0.9 up. In the list, the state at 0 is a metal.", "In its magnetic order, a distortion strains the crystal by up to 1.5% and shifts atoms by up to 0.10 Å, which is averaged out in the structure that is given."]}}